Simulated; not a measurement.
{"formula": "AgCl3", "space_group": "R-3m", "property": "Bader charges", "method": {"name": "r²SCAN+rVV10, with Bader's analysis of the density", "program": "our DFT code", "known_error": "In our tests on over 100 crystals, our DFT code's and VASP's mean charges of an element differed by 0.01 e in the median, and by about 0.3 e at most, in perchlorates, where our DFT code's match a calculation with all the electrons."}, "notes": ["Sites are numbered by element in the order of the structure's list, and are given only where an element's atoms differ by 0.05 e or more.", "A Bader charge is not an oxidation state: in a salt it's usually smaller, and in an alloy it also counts how the atoms share the space.", "Our own script averages the atoms' charges, and gives any maximum of the density on a bond between two like atoms of a non-metal or metalloid to those atoms.", "The remaining notes are on the crystal's structure and ground state.", "DFT overbinds the Cl₃⁻ ion. In our test of the free ion, Cl⁻ and Cl₂ bind by 1.07 eV in CCSD(T), but by 1.50 in r²SCAN and 1.29 in HSE06. So a crystal that holds it can seem more stable than it is, by about that difference for each ion. In our tests on three salts of Br₃⁻ and I₃⁻, which are measured from the solid halogens, r²SCAN and HSE06 differed by under 0.1 eV, against 0.6 to 0.7 for those of F₃⁻."], "caution": "The crystal's structure or ground state is in some doubt; see the notes after the results.", "structure": {"cell": {"a": 3.948, "c": 22.514}, "sites": [["Ag", "3a", 0, 0, 0], ["Cl", "3b", 0, 0, 0.5], ["Cl", "6c", 0, 0, 0.3975]], "relaxed_in": "r²SCAN+rVV10", "starting_structure": "a calculated one from the Open Quantum Materials Database"}, "values": {"mean_charges_e": {"Ag": 0.66, "Cl": -0.22}, "charges_of_unlike_sites_e": {"Cl1": 0.02, "Cl2": -0.34}, "mean_basin_volumes_Å3": {"Ag": 18.8, "Cl": 27.5}}, "ground_state": {"method": "r²SCAN+rVV10", "program": "our DFT code", "energy_above_hull_meV_per_atom": 105, "magnetic_order": "none"}, "notes_on_the_results": {"notes": ["The remaining notes are on the crystal's structure and ground state.", "Another structure of this formula, one built by analogy with a form of AuCl₃, in space group P2_1/c, lies 25 meV per atom below the crystal.", "At its size, the gap in r²SCAN+rVV10 is typically 20 to 40% too narrow, by our tests, and can be under half the real one."]}, "run_times": {"this_property": ["Our DFT code, r²SCAN+rVV10 single point with Bader charges (4 atoms, 400 k-points): 13 s on 4 vCPUs (Intel Xeon)."]}}